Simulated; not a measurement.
{"formula": "Sr4CaYCu4Ga2O14", "space_group": "C2", "property": "electric field gradients and quadrupole couplings", "method": {"name": "r²SCAN", "program": "dft", "known_error": "In our tests on 74 crystals, none a known magnet or with a U, 83 quadrupole couplings lay typically 10% from the measured ones, but small ones can be far off, and in four salts with nearly degenerate d orbitals Fe's Mössbauer splittings were mostly 1.6 to 3 times too large."}, "notes": ["The gradients are for atoms at rest. Vzz is the tensor's principal value of largest size. A coupling is the size of eQVzz/h, for the isotope's tabulated quadrupole moment Q (Stone, IAEA, INDC(NDS)-0833, 2021). A site's number counts its element's sites in the structure's order.", "The gradients are those of the magnetic state, whose order, uneven filling of the orbitals or slight distortion can give a site a gradient or an asymmetry that the structure's symmetry forbids. Where it makes a site's atoms differ, the largest is given. An NQR line leaves out the hyperfine field of that order, which would split it.", "The remaining notes are on the crystal's structure and ground state.", "Without a U, r²SCAN can turn an insulating oxide or halide with moments into a metal.", "r²SCAN can give a metal moments that are too large, or that the real one lacks, and can choose the wrong order."], "caution": "Some of these results are doubtful; see the notes after them.", "structure": {"cell": {"a": 23.675, "b": 5.33, "c": 5.417, "beta": 103.24}, "sites": [["Sr", "4c", 0.1496, 0, 0.1378], ["Sr", "4c", 0.1514, 0.4999, 0.6653], ["Ca", "2a", 0, 0.0015, 0], ["Y", "2b", 0, 0.5015, 0.5], ["Cu", "4c", 0.0729, 0.0019, 0.5731], ["Cu", "4c", 0.0728, 0.502, 0.0739], ["Ga", "4c", 0.2499, 0.4565, 0.3202], ["O", "4c", 0.0635, 0.2546, 0.8113], ["O", "4c", 0.0635, 0.7465, 0.8082], ["O", "4c", 0.0661, 0.2569, 0.322], ["O", "4c", 0.0661, 0.7481, 0.3209], ["O", "4c", 0.1762, 0.0194, 0.7164], ["O", "4c", 0.1758, 0.5221, 0.1399], ["O", "4c", 0.2492, 0.1037, 0.3621]], "relaxed_in": "r²SCAN", "starting_structure": "a calculated one from the Materials Project"}, "values": {"sites": {"Sr1": {"Vzz_1e21_V_per_m2": -3.53, "asymmetry": 0.49, "isotope": "87Sr", "quadrupole_coupling_size_MHz": 26.0, "highest_NQR_line_MHz": 4.25}, "Sr2": {"Vzz_1e21_V_per_m2": -3.97, "asymmetry": 0.42, "isotope": "87Sr", "quadrupole_coupling_size_MHz": 29.3, "highest_NQR_line_MHz": 4.81}, "Ca": {"Vzz_1e21_V_per_m2": -1.22, "asymmetry": 0.08, "isotope": "43Ca", "quadrupole_coupling_size_MHz": 1.21, "highest_NQR_line_MHz": 0.259}, "Y": {"Vzz_1e21_V_per_m2": -5.18, "asymmetry": 0.12}, "Cu1": {"Vzz_1e21_V_per_m2": -8.92, "asymmetry": 0.02, "Vzz_axis": "at 84° to its shortest bond (to O)", "isotope": "63Cu", "quadrupole_coupling_size_MHz": 47.5, "highest_NQR_line_MHz": 23.7}, "Cu2": {"Vzz_1e21_V_per_m2": -9.05, "asymmetry": 0.08, "Vzz_axis": "at 84° to its shortest bond (to O)", "isotope": "63Cu", "quadrupole_coupling_size_MHz": 48.2, "highest_NQR_line_MHz": 24.1}, "Ga": {"Vzz_1e21_V_per_m2": -9.16, "asymmetry": 0.3, "isotope": "69Ga", "quadrupole_coupling_size_MHz": 37.9, "highest_NQR_line_MHz": 19.2}, "O1": {"Vzz_1e21_V_per_m2": 13.4, "asymmetry": 0.26, "isotope": "17O", "quadrupole_coupling_size_MHz": 8.32, "highest_NQR_line_MHz": 2.46}, "O2": {"Vzz_1e21_V_per_m2": 13.4, "asymmetry": 0.25, "isotope": "17O", "quadrupole_coupling_size_MHz": 8.3, "highest_NQR_line_MHz": 2.46}, "O3": {"Vzz_1e21_V_per_m2": 13.5, "asymmetry": 0.27, "isotope": "17O", "quadrupole_coupling_size_MHz": 8.37, "highest_NQR_line_MHz": 2.48}, "O4": {"Vzz_1e21_V_per_m2": 13.5, "asymmetry": 0.26, "isotope": "17O", "quadrupole_coupling_size_MHz": 8.38, "highest_NQR_line_MHz": 2.48}, "O5": {"Vzz_1e21_V_per_m2": 7.47, "asymmetry": 0.16, "isotope": "17O", "quadrupole_coupling_size_MHz": 4.62, "highest_NQR_line_MHz": 1.38}, "O6": {"Vzz_1e21_V_per_m2": 7.49, "asymmetry": 0.14, "isotope": "17O", "quadrupole_coupling_size_MHz": 4.64, "highest_NQR_line_MHz": 1.39}, "O7": {"Vzz_1e21_V_per_m2": 6.74, "asymmetry": 0.91, "isotope": "17O", "quadrupole_coupling_size_MHz": 4.17, "highest_NQR_line_MHz": 1.12}}}, "ground_state": {"method": "r²SCAN", "program": "dft", "energy_above_hull_meV_per_atom": 5, "magnetic_order": "antiferromagnetic"}, "notes_on_the_results": {"notes": ["By Löwdin's projections, Cu1's d orbitals hold 9.30 electrons, and dxy + dx²−y² − (dxz + dyz)/2 − dz² is −0.51, with z along the axis of Vzz; Cu2's d orbitals hold 9.30 electrons, and dxy + dx²−y² − (dxz + dyz)/2 − dz² is −0.51, with z along the axis of Vzz. These counts move charge from anions to cations, so they compare only between sites with like neighbours, and to about 0.03 electron. A positive imbalance makes Vzz more positive, but uneven p orbitals, which aren't counted, often outweigh it.", "At Sr1, Sr2, Ca, Y, Ga, O1, O2, O3, O4, O5, O6 and O7, a coarser mesh of k-points may change the gradient by up to a quarter, or by 0.04 × 10²¹ V/m² where it is small.", "Where the asymmetry is near 1, Vzz's sign and axis say little."]}, "run_times": {"this_property": ["r²SCAN single point with electric field gradients, 2 runs (26 atoms, spin-polarised): 3.4 min (160 k-points) and 6.0 min (320 k-points) on 16 vCPUs (AMD EPYC).", "r²SCAN single point (26 atoms, 320 k-points, spin-polarised): 6.5 min on 16 vCPUs (AMD EPYC).", "Together these used 4.2 vCPU-hours."]}}